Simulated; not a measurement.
{"formula": "RbMgRhCl6", "space_group": "P312", "property": "spin–orbit splittings at the band edges", "method": {"name": "r²SCAN with spin–orbit coupling", "program": "dft", "known_error": "In our tests on 11 semiconductors with no atom heavier than tellurium, r²SCAN's split-off energies were typically 5% under the measured ones (in Carrier and Wei, arXiv:cond-mat/0403409), while its gaps are usually too narrow, and its spin splittings have had only one test against measurement (Sakano et al., arXiv:1205.3005)."}, "notes": ["The bands, and so the gap, were made self-consistent with spin–orbit coupling, with no atom moved.", "Coordinates of k are in the reciprocal axes of the conventional cell.", "The remaining notes are on the crystal's structure and ground state.", "In our tests on compounds of Rh, Ir, Pd, Pt or Au with oxygen or a halogen, the gap in r²SCAN+rVV10 was typically 30 to 50% narrower than HSE06's, which may itself be too wide."], "values": {"r²SCAN_gap_without_the_coupling_eV": 2.28, "r²SCAN_gap_with_the_coupling_eV": 2.24, "valence_top_at": "near k = (0.42, 0.17, 0.08)", "conduction_bottom_at": "near k = (0.33, 0.33, 0.25)", "valence_spin_splitting_meV": 52, "valence_spin_splitting_coefficient_α_eV_Å": 0.15, "conduction_spin_splitting_meV": 4}, "structure": {"cell": {"a": 6.232, "c": 7.357}, "sites": [["Rb", "1a", 0, 0, 0], ["Mg", "1d", "1/3", "2/3", 0.5], ["Rh", "1f", "2/3", "1/3", 0.5], ["Cl", "6l", 0.3691, 0.0167, 0.3149]], "relaxed_in": "r²SCAN+rVV10", "starting_structure": "a calculated one from the Alexandria database"}, "ground_state": {"method": "r²SCAN+rVV10", "program": "dft", "energy_above_hull_meV_per_atom": 31, "magnetic_order": "none"}, "notes_on_the_results": {"notes": ["Without the coupling, neither edge is a threefold level that lies clear of the other bands, so no split-off energy is given.", "Spins at the valence edge: the band's two branches lie 52 meV apart. The edge lies 0.182 Å⁻¹ from M, where time reversal makes them meet, and 8.9 meV higher than the band there. Near M they part by 2αk, with a linear coefficient α of 0.15 eV Å roughly along [0 1 0] and next to nothing across it. The spins keep mostly to one axis, roughly along [0 1 2]. Their component along it makes up 99% of their squared length, with each direction of k weighted by its splitting squared. The points that are equivalent to it, or nearly, have other axes, and over them all the share is 81%. Rashba's pattern makes up 52% of the spins' squared length, with the same weights.", "Spins at the conduction edge: the band's two branches lie 4.0 meV apart. The edge is a valley away from the k-points at which time reversal makes them meet, so it has no linear coefficient."]}, "run_times": {"this_property": ["r²SCAN single point, 2 runs (9 atoms): 7 s (48 k-points) and 9 s (180 k-points) on 4 vCPUs (Intel Xeon).", "r²SCAN single point with band energies, 3 runs (9 atoms, 48 k-points): from 10 s (bands at 42 k-points) to 22 s (bands at 12 k-points) on 4 vCPUs (Intel Xeon), summing to 44 s.", "r²SCAN+SOC single point with band energies (9 atoms, 48 k-points, with a search for the band edges over many further k-points): 34 s on 16 vCPUs (Intel Xeon).", "Together these used 13 vCPU-minutes."]}}